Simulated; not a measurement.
{"formula": "CdSc2Se4", "space_group": "Fd-3m", "property": "point defect", "of": {"defect": "interstitial Sc"}, "method": {"name": "r²SCAN+rVV10 supercell at one k-point, searched from several starting structures in PBEsol, corrected for its size, and set against HSE06's band edges", "program": "VASP 6.6.1, with our DFT code for the band edges and the permittivity, and pydefect 0.10.1 for the correction"}, "notes": ["Charges from +3 to +1 were calculated, in a supercell of 56 atoms whose images lie 11.2 Å apart. There, at one mean-value k-point, away from Γ, VASP relaxed eleven defect structures with PBEsol, and then, with r²SCAN+rVV10, the best at each charge that the defect held. A relaxation stops, often at its first step in the second functional, once it is predicted to gain under 4 meV more in the first or 8 meV in the second, and that gain is counted. One that runs out of steps may have up to 50 meV left. The size correction (after Kumagai and Oba) uses a static permittivity of 15.5."], "caution": "Some of these results are doubtful; see the notes after them.", "values": {"host_band_gap_eV": 1.36, "stable_charges": [3, 2, 1, 0], "further_charges_may_be_stable": true, "transition_levels": [{"charges": "+3/+2", "above_valence_band_eV": 1.02, "below_conduction_band_eV": 0.34}, {"charges": "+2/+1", "above_valence_band_eV": 1.14, "below_conduction_band_eV": 0.22}, {"charges": "+1/0", "above_valence_band_eV": null, "below_conduction_band_eV": null}], "formation_energy_with_fermi_level_at_valence_band_top_eV": {"+3": -1.51, "+2": -0.49, "+1": 0.64, "0": 1.99}, "formation_energy_with_fermi_level_in_mid_gap_eV": 0.52, "growth_for_these_energies": {"favours_the_defect": "most", "chemical_potentials_from_elements_at_0_K_eV": {"Sc": -2.73}, "in_equilibrium_with": ["elemental Cd", "solid Sc₂Se₃ from the Materials Project"]}, "opposite_growth": {"chemical_potentials_from_elements_at_0_K_eV": {"Sc": -4.95}, "in_equilibrium_with": ["elemental Se", "solid CdSe from the Materials Project"], "adds_to_formation_energy_eV": 2.21}, "unpaired_electrons": {"+3": 0, "+2": 1, "+1": 0}, "capture_of_a_carrier": {"charge_before": 2, "captures": "hole", "zero_phonon_line_eV": 1.02, "relaxation_energy_eV": 0.44, "mean_phonon_energy_meV": null, "huang_rhys_factor": null, "classical_barrier_to_nonradiative_capture_eV": null, "emission_peak_if_radiative_eV": 0.58, "emission_width_at_300_K_eV": 0.36}}, "structure": {"origin_choice": 2, "cell": {"a": 11.229}, "sites": [["Cd", "8a", 0.125, 0.125, 0.125], ["Sc", "16d", 0.5, 0.5, 0.5], ["Se", "32e", 0.2596, 0.2596, 0.2596]], "relaxed_in": "r²SCAN+rVV10", "starting_structure": "a calculated one from the Materials Project"}, "ground_state": {"method": "r²SCAN+rVV10", "program": "our DFT code", "energy_above_hull_meV_per_atom": 0, "magnetic_order": "none"}, "notes_on_the_results": {"notes": ["Aligned by the mean electrostatic potential, HSE06's valence-band top lies 0.23 eV below r²SCAN+rVV10's, and its conduction-band bottom 0.27 eV above r²SCAN+rVV10's, whose gap is 0.86 eV with the supercell's settings. Unless it is said below, a deep level stays put while those edges move, so its depth changes by that edge's shift.", "The level (+1/0) is shallow: no supercell had that charge, and a hydrogen-like model with a calculated band mass of 0.25 free-electron masses binds it by roughly 0.014 eV. It isn't clear whether one of its orbitals shifts with a band edge from r²SCAN to HSE06, which leaves its donor level and its acceptor level unsettled.", "At a charge of +3, it has 6 Se at 2.59 to 3.01 Å and 1 Cd at 3.09 Å, and one Cd atom has moved 2.0 Å away from it. At a charge of +2, with one unpaired electron and 42% of the atoms' spin on one Sc, it has 6 Se at 2.81 Å and 2 Cd at 2.89 Å. At a charge of +1, it has 6 Se at 2.81 to 2.84 Å and 2 Cd at 2.87 Å.", "From its element at 0 K, whatever else that would form, it costs 2.73 eV less.", "At a charge of +2 the defect can capture a hole from the valence-band top, which frees 1.02 eV. The atoms then rearrange, by 19.6 amu^½ Å in mass-weighted distance, and give 0.44 eV to phonons, so the emission peaks at 0.58 eV. Of that relaxation, 0.22 eV is the correction for the cell's size, mostly for the ions' polarisation beyond it. The motion and its forces are only those within the cell. An atom moves by 1.5 Å or more, so that distance is too long if a like site lies nearer. By the forces that set off that motion, the phonons' mean energy is 17 meV, and so the Huang–Rhys factor is 27. That makes the band 0.20 eV wide at half its height in the cold, and 0.36 eV at 300 K. The two states' parabolas cross 0.19 eV up, which is the classical barrier to capture without light. Any error in HSE06's gap passes into these energies. One pair of parabolas doesn't describe so long a move, so the phonons' energy, the Huang–Rhys factor and the barrier can't be trusted. In our tests in GaN, this method's emission peaks were 0.15 to 0.9 eV too low.", "Where Sc has a partly filled d or f shell, its levels are less sure, since r²SCAN misplaces such a shell. No run was made at a charge of 0, so a deeper state there isn't ruled out. No run was made at a negative charge, since the search stops where PBEsol shows no level of the defect's own for more electrons, so such a state isn't ruled out.", "These numbers aren't settled, and are only for information. Counted from the valence-band top, the runs put the level (+1/0) at 1.34 eV.", "With the Fermi level less than 0.51 eV above the valence-band top its energy is below zero, so it would form until it had pushed the Fermi level back.", "The charge +2 is stable by only 0.06 eV, which is within this method's error, so it may not be stable at all. Each charge's spin was chosen at a k-point that splits degenerate levels, and in PBEsol unless another came close there, so a higher one may be the true one. Only its likeliest places were calculated, so a lower one may have been missed. At a charge of +3 it has pushed one Cd so far that it may have taken that atom's site, and left that atom as the interstitial. The two may then cost less apart. Only the nearest neighbours are listed, so longer bonds may be left out.", "The remaining notes are on the crystal's structure and ground state.", "At its size, the gap in r²SCAN+rVV10 is typically 20 to 40% too narrow, by our tests, and can be under half the real one."], "on_the_method": {"known_error": "This sort of defect wasn't checked systematically, but donors' levels deeper than 0.1 eV were 0.4 eV from measured ones on average, and anion vacancies' 0.6 eV; formation energies were 0.5 eV off for Schottky and Frenkel pairs, nearly all in halides, and a like calculation of neutral oxygen vacancies was 0.8 eV off."}}, "run_times": {"this_property": ["Our DFT code, r²SCAN single point, 2 runs (14 atoms): 6 s (3×3×3 k-mesh) and 10 s (5×5×5 k-mesh) on 4 vCPUs (AMD EPYC).", "Our DFT code, r²SCAN single point with band energies, 2 runs (14 atoms, 4×4×4 k-mesh): 10 s (bands at 2 k-points) and 20 s (bands at 32 k-points) on 4 vCPUs (AMD EPYC).", "Our DFT code, HSE06 single point (14 atoms, 4×4×4 k-mesh): 33 s on 16 vCPUs (AMD EPYC 9R45).", "Our DFT code, r²SCAN single point with band energies (14 atoms, 4×4×4 k-mesh, bands at 4 k-points): 5 s on 4 vCPUs (AMD EPYC 9R45).", "Our DFT code, r²SCAN DFPT Γ-point phonons, permittivity and Born charges with their ground state (14 atoms, 4×4×4 k-mesh, 6×6×6 k-mesh for the density and further k-points of its own for the field's response): 2.4 min on 4 vCPUs (Intel Xeon 6975P-C).", "pydefect, finite-size charge corrections, 17 runs: 2 to 3 s each on 4 vCPUs, summing to 35 s.", "Its runs, timed or not, include those on the perfect crystal, and any on an element, but not those behind its hull of competing phases."]}}